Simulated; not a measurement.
{"formula": "CH3O4PZn", "space_group": "R-3", "property": "band gap under pressure", "method": {"name": "r²SCAN+rVV10, from cells of slightly less and more volume with the shape and atoms relaxed, at 0 K", "program": "dft", "known_error": "In our tests of r²SCAN on nine mostly stiff crystals without moments, the gap's dE/d ln V was on average 1.0 eV from the measured one and its dE/dP 7 meV per GPa, though a soft crystal's error per GPa can be many times that."}, "notes": ["The remaining notes are on the crystal's structure and ground state.", "The gap in r²SCAN+rVV10 is typically 20 to 30% too narrow, by our tests."], "structure": {"cell": {"a": 15.887, "c": 7.664}, "sites": [["Zn", "18f", 0.011, 0.2726, 0.2123], ["H", "18f", 0.014, 0.8681, 0.2256], ["H", "18f", 0.0412, 0.9369, 0.6486], ["H", "18f", 0.1077, 0.8823, 0.9487], ["C", "18f", 0.0601, 0.1599, 0.727], ["P", "18f", 0.0658, 0.4949, 0.2576], ["O", "18f", 0.0017, 0.4625, 0.7077], ["O", "18f", 0.0155, 0.3897, 0.3266], ["O", "18f", 0.055, 0.8742, 0.8705], ["O", "18f", 0.072, 0.2358, 0.4031]], "relaxed_in": "r²SCAN+rVV10", "starting_structure": "a measured one from the Crystallography Open Database"}, "values": {"gap_slope_with_pressure_meV_per_GPa": 79.0, "gap_slope_with_log_volume_eV": -3.29, "least_direct_gap_slope_with_log_volume_eV": -3.26, "hydrostatic_bulk_modulus_GPa": 41.7}, "ground_state": {"method": "r²SCAN+rVV10", "program": "dft", "energy_above_hull_meV_per_atom": 126, "band_gap_eV": 5.43, "magnetic_order": "none"}, "notes_on_the_results": {"notes": ["With 2% less and more volume (steps of 0.02 in ln V), and the shape and atoms relaxed, the pressure changes by +0.89 and −0.77 GPa, which is a bulk modulus of 41.7 GPa. Each 1% of volume changes a by 0.31% and c by 0.38%.", "The r²SCAN+rVV10 gap changes by +68 meV when squeezed and by −64 meV when stretched, so dE/d ln V is −3.29 eV and dE/dP is 79.0 meV per GPa.", "The least direct gap changes by +65 meV when squeezed and by −65 meV when stretched, so its dE/d ln V is −3.26 eV and its dE/dP is 78.2 meV per GPa."]}, "run_times": {"this_property": ["r²SCAN+rVV10 relaxation in a fixed cell, 5 runs (60 atoms, 80 k-points): from 37 s (2 steps) to 1.7 min (8 steps) on 16 vCPUs (Intel Xeon), summing to 5.7 min.", "r²SCAN+rVV10 single point with band energies, 3 runs (60 atoms, 3×3×3 k-mesh, bands at 35 k-points): 10 to 19 s each on 16 vCPUs, summing to 44 s.", "Together these used 1.7 vCPU-hours."]}}